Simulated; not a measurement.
{"film": "amorphous InGaZnO₄", "defect": "one added H", "method": "Plane-wave PAW DFT in VASP 6.6.1, with the potentials In_d, Ga_d_GW, Zn, O and H, at 450 eV, in a periodic amorphous cell of about 72 metal atoms, made self-consistent at the one k-point (¼, ¼, ¼). Each run begins with a rough one in PBEsol, which in a charged cell gives a BRMIX warning, as it starts from neutral atoms. Every run is a single point at a structure that r²SCAN relaxed in our DFT code, in a cell that a learned potential had quenched. A defect's structure is a minimum from a search about one site. It needn't be the lowest there, nor its charge the stable one. The cell has one defect for about 100 O, and a uniform background cancels any charge. Its O are matched to the perfect film's by the least movement, which also names any vacant site, and a distance from the defect is from the nearest of that site and its H. r²SCAN and LAK are meta-GGAs, and HSE06 is a screened hybrid. A quadrupole coupling, as NMR sees it, is C_Q = eQV_zz/h, where V_zz is the largest principal value in size of the electric field gradient at the nucleus, with the atoms at rest and no spin. η is that tensor's asymmetry, from 0 to 1, and near 1 the sign of C_Q means little. Q is 2.85783 for ²H, −25.58 for ¹⁷O, 772 for ¹¹⁵In, 107 for ⁷¹Ga and 122 for ⁶⁷Zn, in mb (Pyykkö, Mol. Phys. 116, 1328, 2018), the last good to 8%. The cores are frozen, so their polarisation is left out. The atoms described are any H, any hydroxyl's O, the nearest metal to any H on metal and, where electrons are trapped, the nearby metal or pair of metals whose spheres gain most s electrons in r²SCAN. Beside an H, those must also match the metals that hold the electrons in our DFT code. If that leaves no O or no metal, the most changed one is added, which is that within 4 Å whose 1s level the defect moves most, up or down. In, Ga and Zn count as bonded to O within 2.65, 2.35 and 2.5 Å, and to H within 2.45, 2.2 and 2.25, and H to O within 1.3.", "film's_making": "The film is modelled by 8 cubic, periodic and stoichiometric cells of 168 atoms, with no surface and no hydrogen of their own. A learned potential cooled each from a melt, at 10 K/ps from 1,900 to 700 K, at no pressure. r²SCAN relaxed the cells to zero pressure, though a cube keeps a shear stress of about 1 GPa, and aged them: it put a vacancy (neutral, and +2) or a proton at each O, or a hydride beside each metal atom, relaxed, undid that and relaxed again, and kept any form that was over 0.04 eV lower with no O–O or metal–metal bond. A wider search can still find lower ones. A sputtered or ALD film isn't made so, and its structure may differ.", "known_errors": "Against PySCF's r²SCAN with all electrons in 11 small molecules, the gradients at In, Ga and Zn were on average 10 to 12% too small with the usual potentials, and 2 to 4% with semicore ones, which free the next s and p shells. With either they were about 4% too small at O, and 3% too large at H. In four cells of amorphous InGaZnO₄, semicore potentials raised In's by 10%, Ga's by 9% and Zn's by 4%. No value here is corrected for that. In five defects' cells with the usual potentials, a cutoff of 600 eV or four k-points moved an element's in r²SCAN by under 1% on average. No larger cell was tried, and no second code has repeated a film.", "lab_check": "Against seven measured couplings of Zn, Ga and O in crystalline oxides and hydroxides, r²SCAN's median miss was 20%, which misses our bar of 15%, LAK's 20% and HSE06's 18%. r²SCAN's were 20 to 26% too small at three Ga, 43% at the one Zn, and up to 17% too large at three O. With semicore potentials, which we tried afterwards, its median miss was 18%. We found none at In or H, or in a film.", "series": "Quadrupole couplings: added H atoms in amorphous InGaZnO₄", "cell": {"name": "cell 6, site 92", "atoms_with_no_defect": "In24 Ga24 Zn24 O96", "side_Å": 12.75, "film's_density_g/cm³": 5.84}, "charge": "−1", "hydrogen_is": "a hydroxyl", "atoms_within_4_Å_of_the_defect_or_described_below,_by_their_numbers_in_this_cell,_xyz_in_Å": "H 168: 0.00 0.00 0.00; O 154: -0.84 0.50 -0.18; O 103: 1.37 -0.96 0.05; Zn 64: -0.57 2.00 -1.53; O 90: 0.45 -0.30 -2.59; Ga 31: 1.36 -1.58 -1.69; In 20: -2.57 -0.15 0.82; Zn 68: 0.73 -2.36 1.23; Ga 42: 2.75 0.29 0.51; In 23: 0.37 1.19 2.64; O 148: 0.23 -1.01 2.74; In 6: -1.57 -0.91 -2.36; O 101: 2.39 1.70 -0.54; O 89: -2.72 -1.51 -0.72; O 142: 2.38 0.72 2.25; O 92: -0.11 -2.80 -1.90; O 115: -2.00 1.15 -2.55; Zn 70: -1.11 2.92 1.55; O 82: -0.79 3.61 -0.35; O 167: -1.20 -3.40 1.52; O 110: 0.78 2.54 -2.91", "about_this_form": ["Its H is bonded as at charge +1, and metals nearby trap the two further electrons. Except in Ga-rich films with no In, such forms nearly always lie over their site's form at +1 in HSE06, even with the Fermi level at the conduction edge."], "nuclei": [{"nucleus": "²H of atom 168", "is": "a hydroxyl's H", "neighbours_(and_how_many_O_each_metal_has)": "nearest O at 0.992 and 1.68 Å; its O has Zn at 2.04 Å (4 O), In at 2.10 Å (4 O)", "C_Q_MHz": {"r²SCAN": 0.209, "LAK": 0.207, "HSE06": 0.21}, "η": {"r²SCAN": 0.06, "LAK": 0.05, "HSE06": 0.06}}, {"nucleus": "¹⁷O of atom 154", "is": "a hydroxyl's O", "neighbours_(and_how_many_O_each_metal_has)": "Zn at 2.04 Å (4 O), In at 2.10 Å (4 O); H at 0.992 Å", "from_the_defect_Å": 0.99, "in_the_perfect_film": "Zn at 1.89 Å (4 O), In at 2.10 Å (5 O), In at 2.12 Å (5 O)", "moved_from_there_Å": 1.58, "in_the_perfect_film_in_r²SCAN": {"C_Q_MHz": -4.02, "η": 0.85}, "C_Q_MHz": {"r²SCAN": 6.43, "LAK": 6.45, "HSE06": 6.57}, "η": {"r²SCAN": 0.57, "LAK": 0.64, "HSE06": 0.56}}, {"nucleus": "¹¹⁵In of atom 23", "is": "a metal with a share of the trapped electrons", "neighbours": "O at 2.09, 2.21, 2.28 and 2.36 Å; nearest metal Zn at 2.52 Å", "from_the_defect_Å": 2.92, "in_the_perfect_film": "O at 2.05, 2.11, 2.12, 2.14 and 2.27 Å; nearest metal Zn at 3.02 Å", "moved_from_there_Å": 0.34, "s_electrons_gained_in_r²SCAN": 0.16, "in_the_perfect_film_in_r²SCAN": {"C_Q_MHz": -209, "η": 0.94}, "C_Q_MHz": {"r²SCAN": -355, "LAK": -362, "HSE06": -379}, "η": {"r²SCAN": 0.36, "LAK": 0.35, "HSE06": 0.33}}, {"nucleus": "⁶⁷Zn of atom 70", "is": "a metal with a share of the trapped electrons", "neighbours": "O at 2.02, 2.04 and 2.05 Å; nearest metal In at 2.52 Å", "from_the_defect_Å": 3.48, "in_the_perfect_film": "O at 1.89, 1.95, 1.99 and 2.01 Å; nearest metal Zn at 2.80 Å", "moved_from_there_Å": 0.19, "s_electrons_gained_in_r²SCAN": 0.07, "in_the_perfect_film_in_r²SCAN": {"C_Q_MHz": 28.9, "η": 0.52}, "C_Q_MHz": {"r²SCAN": 29.3, "LAK": 29.9, "HSE06": 29.9}, "η": {"r²SCAN": 0.45, "LAK": 0.49, "HSE06": 0.52}}], "other_atoms_within_4_Å": {"columns": "the atom (and its neighbours), its distance from the defect in Å, C_Q in MHz in the perfect film in r²SCAN, the same here in r²SCAN, LAK and HSE06, and η here in r²SCAN", "rows": ["O 103 (Ga2Zn) 1.68 5.37 3.96 3.76 4.10 0.69", "Zn 64 (4 O, was 5 O) 2.58 15.6 22.8 23.3 22.9 0.32", "O 90 (InGaZn, was InGaZn2) 2.65 2.71 4.75 4.47 4.96 0.34", "Ga 31 (4 O) 2.69 17.6 -16.4 -16.4 -17.1 0.79", "In 20 (4 O, was 5 O) 2.70 229 -229 -225 -242 0.54", "Zn 68 (5 O) 2.76 18.7 -14.5 -14.8 -14.7 0.98", "Ga 42 (4 O) 2.81 15.8 17.2 17.2 17.8 0.71", "O 148 (In3Zn) 2.93 1.86 1.57 1.53 1.67 0.66", "In 6 (5 O) 2.97 -179 -139 -138 -146 0.24", "O 101 (Ga2, was Ga2Zn) 2.98 5.63 -6.96 -6.48 -7.28 0.15", "O 89 (In3) 3.19 5.23 5.37 4.93 5.69 0.49", "O 142 (In2Ga) 3.35 5.43 4.83 4.48 5.06 0.41", "O 92 (In2GaZn) 3.39 -2.22 -2.71 -2.57 -2.89 0.44", "O 115 (InGaZn, was In2GaZn) 3.44 -2.81 4.41 4.08 4.62 0.30", "O 82 (GaZn3) 3.72 -2.71 -3.31 -3.17 -3.46 0.42", "O 167 (In3GaZn, was In2GaZn) 3.92 -3.56 -2.84 -2.75 -2.87 0.31", "O 110 (InGaZn2) 3.94 -2.56 -2.35 -2.22 -2.50 0.97"]}, "run_times": ["r²SCAN ground state, with core levels and field gradients, in VASP, 2 runs (168 to 169 atoms): 497 to 780 s each on 16 vCPUs (AMD EPYC, Intel Xeon).", "LAK ground state, with core levels and field gradients, in VASP (169 atoms): 881 s on 16 vCPUs (AMD EPYC).", "HSE06 ground state, with core levels and field gradients, in VASP (169 atoms): 3,010 s on 16 vCPUs (Intel Xeon)."]}